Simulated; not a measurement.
{"formula": "Mg4Se3S", "space_group": "Pmn2_1", "property": "point defect", "of": {"defect": "Er on Mg's site", "site": ["Mg", "4b", 0.2429, 0.6712, 0.0006]}, "method": {"name": "HSE06 supercell at one k-point, with the atoms held where r²SCAN+rVV10 left them after a search in PBEsol, and corrected for its size, with the 4f electrons of Er held in the core, as many as Er³⁺ has", "program": "VASP 6.6.1, with our DFT code for the band gap and the permittivities, and pydefect 0.10.1 for the correction", "known_error": "This sort of defect wasn't checked systematically, but donors' levels deeper than 0.1 eV were 0.3 eV from measured ones on average, and anion vacancies' 0.5 eV; any level at which the 4f shell of Er gains or loses an electron is missing, and so is any charge that needs one."}, "notes": ["Charges from +1 to −3 were calculated, in a supercell of 48 atoms whose images lie 9.8 Å apart. There, at one mean-value k-point, away from Γ, VASP relaxed 20 defect structures with PBEsol, and then, with r²SCAN+rVV10, the best at each charge that the defect held. A relaxation stops, often at its first step in the second functional, once it is predicted to gain under 4 meV more in the first or 8 meV in the second, and that gain is counted. One that runs out of steps may have up to 50 meV left. The size correction (after Kumagai and Oba) uses a static permittivity of 6.4 to 7.0 by axis. Of three sites it is on the one that is lowest at a charge of +1, by 0.00 and 0.08 eV in PBEsol. Its other charges were started only there, and on another site its levels may differ.", "Only the nearest neighbours are listed, so longer bonds may be left out.", "The remaining notes are on the crystal's structure and ground state.", "The gap in r²SCAN+rVV10 is typically 20 to 30% too narrow, by our tests."], "caution": "Some of these results are doubtful; see the notes after them.", "values": {"host_band_gap_eV": 3.86, "stable_charges": [1, 0], "further_charges_may_be_stable": true, "transition_levels": [{"charges": "+1/0", "above_valence_band_eV": null, "below_conduction_band_eV": null}]}, "structure": {"cell": {"a": 8.323, "b": 7.207, "c": 6.699}, "sites": [["Mg", "2a", 0, 0.1541, 0], ["Mg", "2a", 0, 0.8302, 0.4823], ["Mg", "4b", 0.2429, 0.6712, 0.0006], ["Se", "2a", 0, 0.163, 0.6161], ["Se", "4b", 0.2492, 0.3322, 0.1167], ["S", "2a", 0, 0.8316, 0.1162]], "relaxed_in": "r²SCAN+rVV10", "starting_structure": "a calculated one from the Alexandria database"}, "ground_state": {"method": "r²SCAN+rVV10", "program": "our DFT code", "energy_above_hull_meV_per_atom": 29, "magnetic_order": "none"}, "notes_on_the_results": {"notes": ["VASP then ran HSE06 on three of the defect's structures and on the perfect cell, with the atoms held. Those are the states that were stable in r²SCAN or might become so, and the hybrid hasn't tested any other charge. The valence-band top is the perfect cell's highest level, moved by r²SCAN's step from its k-point to the true top, and the gap of 3.9 eV is HSE06's by our DFT code.", "As the Fermi level rises through the gap, the defect's charge goes from +1 to 0. (+1/0) isn't settled: at a charge of 0, the study in r²SCAN, with self-interaction taken out, traps its electron, and the hybrid binds it less than that study does, and by under 0.6 eV if at all, on a structure from that study. It isn't known whether the defect can turn negative.", "Counting from the valence-band top, the study from r²SCAN+rVV10's energies, in the same gap, has (+1/0) at 3.45 eV. That study's energy at a charge of 0 isn't plain r²SCAN's, whose self-interaction tends to spread a carrier. The trapped electron's energy is taken from its orbital, as calculated in the same structure without that carrier.", "At a charge of +1, it has 1 S at 2.59 Å and 3 Se at 2.70 to 2.72 Å, where Mg had 1 S at 2.45 Å and 3 Se at 2.57 Å.", "With self-interaction taken out, the study in r²SCAN traps an electron 0.41 eV from the conduction-band bottom, at a charge of 0. Methods can differ by half an eV or more on such a carrier, even on one structure.", "At a charge of −3 at least one starting structure didn't settle, or rearranged the whole cell, and is left out. The 4f electrons of Er are held in the core, so any band edge, level or trapping that they would bring is left out.", "These further numbers aren't settled. A state at a charge of 0 isn't counted, since a carrier is bound less than in r²SCAN with its self-interaction taken out. If it is counted, then by HSE06's own states, at +1 and 0, (+1/0) lies 0.09 eV below the conduction-band bottom.", "No starting structure put a second electron into the first one's distortion, so a state with two may lie lower than any here, which would deepen its level or add one.", "HSE06 often makes so wide a gap too narrow, by a few tenths of an eV or, in the widest, by over 2 eV, so levels may lie further from one edge or both than is given, and one just inside the true gap may be missed.", "The remaining notes are on the crystal's structure and ground state.", "Learned potentials relaxed some other structures of this formula and put them higher, and DFT didn't calculate them, so one may still be lower."]}, "run_times": {"this_property": ["Our DFT code, r²SCAN single point, 2 runs (16 atoms): 16 s (24 k-points) and 39 s (96 k-points) on 4 vCPUs (AMD EPYC).", "Our DFT code, r²SCAN single point with band energies (16 atoms, 24 k-points, bands at 72 k-points): 21 s on 16 vCPUs (AMD EPYC).", "Our DFT code, r²SCAN single point with band energies, 3 runs (16 atoms): from 16 s (24 k-points, bands at 5 k-points) to 25 s (54 k-points, bands at 4 k-points) on 4 vCPUs (AMD EPYC), summing to 60 s.", "Our DFT code, HSE06 single point (16 atoms, 3×3×3 k-mesh): 69 s on 16 vCPUs (AMD EPYC).", "Our DFT code, r²SCAN DFPT Γ-point phonons, permittivity and Born charges with their ground state (16 atoms, 24 k-points, further k-points of its own for the field's response): 83 s on 16 vCPUs (AMD EPYC).", "pydefect, finite-size charge corrections, 30 runs: 2 to 5 s each on 4 vCPUs, summing to 72 s.", "Its runs, timed or not, include those on the perfect crystal, and the semilocal search for the defect's structures."]}}